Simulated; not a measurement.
{"material": "amorphous SiO₂/largely crystalline HfO₂ with an oxide layer of 75% Ti and 25% Ho", "family": "dipole layers between amorphous silica and largely crystalline hafnia", "design": {"dopant": "Ho", "codopant": "Ti", "share": 75}, "added_cations_1e14_per_cm2": {"Ho": 1.81, "Ti": 5.44}, "method": "Learned potentials made this structure. NEP89 quenched the two films, and PET-MAD relaxed them, and then, with every mass set to 25 u, melted the middle of the stack at 5000 K, held it at 3200 K for 4.5 ps, cooled it to 1400 K in 9 ps and then to 100 K, and relaxed it. r²SCAN in our DFT code at 500 eV (PAW, Γ point, dipole correction) then relaxed it for up to 12 steps, towards 0.12 eV/Å. Atoms tagged 0 stayed where the potentials put them, and those tagged 2 moved as one body. The undoped stacks' and crystalline oxides' values were calculated beforehand in our DFT code, with the same PAW files. A threshold shift is the vacuum step of a blank, which is the same stack with a layer of HfO₂, less this stack's. The learned potential is poor for open 4f shells, so it melted Y in place of Ho, and only the DFT relaxation tells the two apart. There Ho is trivalent, with its 4f electrons held in the core, so their levels are left out of the gap.", "check_against_measurements": "This method missed its check: for six elements, differences between mean shifts were 0.32 V off, where 0.25 was allowed and predicting no change gives 0.44. That supports a large change's direction, and not its size. The other quantities are unchecked. No measured shift was compared for Ho. Measured with Ti alone, in other stacks: about +0.25 V for 1 nm of its oxide (Maeng et al., Applied Physics Letters 96, 082905, 2010).", "limits": "There is no silicon channel, gate metal or fixed charge, and the layer was put at the interface by hand. The potentials have no explicit long-range electrostatics. PET-MAD's energies favour large dipoles more than r²SCAN's do, so it probably exaggerates differences between layers. The slab's free faces can set its gap. The melt's height is fixed by an assumed volume for each oxide, which the added thickness mostly repeats.", "note": "This is one small glass. Its step scatters from glass to glass by 0.6 to 1.2 V, depending on the layer, so only the mean of many is a prediction. A state's shares are as our DFT code divides it among the atoms, and another division would give other shares.", "caution": "Some of these results are doubtful; see the notes after them.", "zero_of_the_shifts": "The blank only adds HfO₂ to HfO₂, which should shift nothing, yet its vacuum step lies 0.26 ± 0.05 V from that of the stack with no layer, for an unknown cause. So the zero of these shifts is unsure by about that much, and those from the blank were mostly more negative than the measured ones. This layer's mean shift is negative from the blank and positive from the stack with no layer, so the calculation doesn't show which way it moves a threshold.", "threshold_shift_of_all_cells_V": {"mean": -0.212, "standard_error": 0.063, "cells": 127, "mean_from_the_stack_with_no_layer": 0.057}, "r2SCAN": {"vacuum_step_hafnia_less_silica_eV": -1.968, "slab_gap_eV": 3.278, "highest_filled_state_shares": {"Si": 0.0, "O": 0.95, "Hf": 0.02, "Ti": 0.01, "Ho": 0.01}, "lowest_empty_state_shares": {"Si": 0.0, "O": 0.2, "Hf": 0.03, "Ti": 0.76, "Ho": 0.0}, "threshold_shift_V": 0.488, "largest_force_left_eV_per_angstrom": 0.066, "dopants": {"Ho": {"effective_coordination_number": 6.01, "oxygen_bond_angstrom": 2.25, "share_of_its_oxygens_on_Si": 0.21, "share_of_its_oxygens_on_Hf": 0.57}, "Ti": {"effective_coordination_number": 4.66, "oxygen_bond_angstrom": 1.891, "share_of_its_oxygens_on_Si": 0.28, "share_of_its_oxygens_on_Hf": 0.64}}, "Si_O_Si_bridges": 44, "oxygens_on_one_Si": 8, "O_O_bonds": 0}, "structure_from_the_learned_potentials": {"cell_angstrom": [10.5, 10.5, 29.0], "elements": "Si O Si O O O O O O Si O O Si O O O Si O O O Si O O O Si O O O O O Si O Si Si Si Si Si Si O O O O O Si Si O O O Si O O Si O Si Si O O Si O Si O O O O Si O O O O O Si O O Hf O O O O O O O O Hf Hf O Hf O O Hf O O O O O O O O O Hf Hf Hf Hf Hf Hf Hf O Hf O O O O O Hf Hf Hf Hf O O O Hf O O O Hf O O O Hf O O O O O Hf Hf O O O O Hf O Hf O O O Ti O Ho Ti O Ti Ti O O O Ti O O O O O Ho O O O O Ti", "tags": "00101001100001000111111100000101000011100011011011010110011001000110111021122122111211212121211222121211122111121121221122221122221212211212122111111111111111111111111", "positions_angstrom": [[4.132, 8.754, 5.934], [2.688, 8.373, 5.233], [5.219, 1.218, 13.998], [7.721, 10.191, 6.296], [8.588, 7.332, 14.263], [3.812, 10.216, 6.542], [1.936, 1.716, 6.053], [4.406, 2.732, 10.224], [8.604, 1.144, 11.873], [5.612, 3.394, 6.646], [0.353, 2.418, 8.143], [10.269, 0.332, 6.649], [8.254, 7.881, 8.47], [1.798, 0.284, 13.411], [8.756, 3.938, 7.905], [3.432, 5.638, 8.353], [9.342, 2.672, 8.736], [2.491, 1.044, 10.89], [1.606, 6.822, 13.002], [9.444, 2.96, 10.289], [4.298, 8.988, 10.571], [5.819, 5.272, 10.257], [10.165, 5.053, 14.562], [1.505, 6.398, 10.215], [0.407, 1.832, 6.604], [3.043, 1.366, 8.322], [9.001, 9.326, 8.453], [4.945, 4.82, 6.223], [0.233, 7.231, 5.554], [9.846, 7.127, 11.811], [9.237, 6.753, 5.992], [3.355, 8.096, 9.63], [8.638, 3.799, 6.278], [2.546, 6.866, 8.978], [3.883, 5.871, 6.798], [1.753, 7.31, 6.08], [0.773, 6.289, 11.711], [8.346, 2.684, 11.441], [4.643, 10.455, 9.889], [9.83, 2.774, 5.777], [2.514, 5.866, 5.902], [5.71, 3.415, 8.25], [0.206, 2.642, 14.053], [2.976, 0.394, 12.309], [7.04, 8.724, 6.076], [6.916, 2.973, 10.738], [3.567, 9.392, 11.978], [8.46, 1.379, 8.258], [5.712, 3.648, 9.867], [4.192, 1.393, 12.747], [4.424, 7.41, 6.822], [8.507, 7.55, 12.654], [5.634, 8.903, 5.272], [6.526, 6.694, 10.729], [10.173, 3.995, 13.292], [9.16, 6.843, 7.615], [8.917, 5.226, 5.565], [3.683, 1.317, 9.811], [7.788, 7.142, 9.8], [3.354, 1.25, 6.754], [6.888, 8.104, 7.598], [0.464, 4.702, 12.055], [7.098, 3.296, 5.981], [4.581, 2.198, 6.242], [8.854, 0.055, 7.408], [6.694, 0.783, 13.474], [6.933, 10.3, 16.118], [1.863, 7.658, 7.699], [7.255, 6.604, 12.178], [5.548, 7.985, 10.805], [8.131, 0.154, 13.06], [8.114, 7.74, 5.33], [9.257, 1.493, 23.713], [9.312, 10.447, 19.648], [9.803, 5.41, 17.656], [6.448, 1.49, 23.763], [9.258, 4.995, 23.711], [5.265, 8.262, 16.215], [1.518, 3.242, 21.952], [4.013, 8.491, 23.714], [8.553, 7.594, 17.181], [2.215, 1.741, 15.722], [4.361, 6.577, 19.663], [0.052, 10.24, 23.34], [0.137, 1.494, 19.829], [3.858, 3.233, 19.58], [4.008, 1.498, 23.709], [8.075, 4.853, 20.084], [7.885, 1.492, 22.24], [2.752, 1.477, 20.034], [4.049, 6.741, 21.754], [8.521, 8.459, 19.982], [9.264, 8.494, 23.714], [8.026, 1.524, 20.166], [0.177, 5.206, 20.056], [4.005, 4.995, 23.715], [6.447, 4.991, 23.765], [4.043, 3.249, 21.754], [9.247, 6.551, 19.456], [5.302, 6.742, 23.34], [6.805, 8.783, 17.467], [2.637, 4.993, 22.238], [9.872, 3.354, 19.742], [10.449, 8.707, 17.204], [6.866, 3.165, 19.35], [6.768, 3.242, 21.951], [0.055, 6.742, 23.336], [7.94, 2.439, 15.641], [3.556, 8.463, 20.044], [8.756, 10.036, 17.696], [4.563, 0.094, 14.876], [9.294, 3.241, 21.757], [1.377, 5.477, 18.324], [3.276, 3.521, 15.719], [7.885, 4.992, 22.24], [4.273, 10.363, 19.592], [9.297, 10.24, 21.756], [1.198, 4.993, 23.762], [5.19, 2.671, 14.814], [1.545, 1.301, 18.192], [1.198, 1.491, 23.767], [6.454, 8.494, 23.766], [6.771, 10.241, 21.948], [5.297, 3.242, 23.338], [2.672, 4.604, 14.162], [6.0, 9.726, 18.946], [6.773, 6.743, 21.954], [5.305, 10.24, 23.338], [1.521, 10.242, 21.952], [4.048, 10.239, 21.757], [0.61, 9.981, 18.655], [9.298, 6.744, 21.754], [1.748, 4.814, 16.41], [2.64, 8.493, 22.24], [2.634, 1.493, 22.241], [5.327, 1.83, 19.714], [2.811, 5.053, 20.016], [1.524, 6.744, 21.946], [9.157, 0.226, 14.378], [0.048, 3.241, 23.34], [3.192, 0.004, 17.896], [7.89, 8.492, 22.241], [1.205, 8.491, 23.763], [0.494, 7.375, 18.676], [4.895, 4.957, 15.992], [8.416, 0.736, 16.061], [8.676, 3.654, 12.7], [3.283, 9.455, 15.891], [9.086, 6.415, 15.727], [3.215, 6.512, 17.99], [4.532, 6.633, 16.641], [6.514, 3.703, 15.902], [5.362, 4.617, 19.695], [8.154, 9.142, 12.478], [8.613, 3.029, 18.25], [0.814, 0.971, 14.836], [1.046, 9.768, 15.863], [0.339, 7.156, 15.869], [7.797, 5.039, 15.884], [5.754, 6.965, 18.25], [6.142, 3.18, 17.507], [9.85, 3.566, 16.427], [0.88, 3.346, 18.347], [3.29, 2.967, 17.728], [3.1, 7.169, 15.456], [10.314, 1.394, 16.595], [1.776, 6.083, 14.706]]}, "structure_after_r2SCAN": {"cell_angstrom": [10.5, 10.5, 29.0], "elements": "Si O Si O O O O O O Si O O Si O O O Si O O O Si O O O Si O O O O O Si O Si Si Si Si Si Si O O O O O Si Si O O O Si O O Si O Si Si O O Si O Si O O O O Si O O O O O Si O O Hf O O O O O O O O Hf Hf O Hf O O Hf O O O O O O O O O Hf Hf Hf Hf Hf Hf Hf O Hf O O O O O Hf Hf Hf Hf O O O Hf O O O Hf O O O Hf O O O O O Hf Hf O O O O Hf O Hf O O O Ti O Ho Ti O Ti Ti O O O Ti O O O O O Ho O O O O Ti", "tags": "00101001100001000111111100000101000011100011011011010110011001000110111021122122111211212121211222121211122111121121221122221122221212211212122111111111111111111111111", "positions_angstrom": [[4.132, 8.754, 5.934], [2.688, 8.373, 5.233], [5.341, 1.019, 13.886], [7.721, 10.191, 6.296], [8.711, 7.182, 14.215], [3.812, 10.216, 6.542], [1.936, 1.716, 6.053], [4.428, 2.674, 10.218], [8.667, 1.03, 11.773], [5.612, 3.394, 6.646], [0.353, 2.418, 8.143], [10.269, 0.332, 6.649], [8.254, 7.881, 8.47], [1.9, 0.141, 13.318], [8.756, 3.938, 7.905], [3.432, 5.638, 8.353], [9.342, 2.672, 8.736], [2.544, 0.941, 10.852], [1.704, 6.638, 12.907], [9.441, 2.954, 10.283], [4.379, 8.933, 10.517], [5.854, 5.207, 10.255], [10.356, 4.869, 14.452], [1.517, 6.331, 10.165], [0.407, 1.832, 6.604], [3.043, 1.366, 8.322], [9.001, 9.326, 8.453], [4.945, 4.82, 6.223], [0.233, 7.231, 5.554], [9.893, 6.917, 11.777], [9.237, 6.753, 5.992], [3.37, 8.077, 9.626], [8.638, 3.799, 6.278], [2.546, 6.866, 8.978], [3.883, 5.871, 6.798], [1.753, 7.31, 6.08], [0.826, 6.124, 11.644], [8.362, 2.584, 11.417], [4.701, 10.405, 9.83], [9.83, 2.774, 5.777], [2.514, 5.866, 5.902], [5.71, 3.415, 8.25], [0.325, 2.457, 13.949], [3.081, 0.292, 12.241], [7.04, 8.724, 6.076], [6.918, 2.888, 10.755], [3.695, 9.307, 11.947], [8.46, 1.379, 8.258], [5.729, 3.593, 9.869], [4.292, 1.295, 12.674], [4.424, 7.41, 6.822], [8.579, 7.392, 12.609], [5.634, 8.903, 5.272], [6.572, 6.621, 10.706], [10.29, 3.806, 13.191], [9.16, 6.843, 7.615], [8.917, 5.226, 5.565], [3.726, 1.262, 9.78], [7.831, 7.1, 9.791], [3.354, 1.25, 6.754], [6.888, 8.104, 7.598], [0.56, 4.52, 11.952], [7.098, 3.296, 5.981], [4.581, 2.198, 6.242], [8.854, 0.055, 7.408], [6.793, 0.548, 13.358], [7.085, 10.138, 16.028], [1.863, 7.658, 7.699], [7.288, 6.493, 12.159], [5.611, 7.92, 10.754], [8.251, -0.011, 12.938], [8.114, 7.74, 5.33], [9.577, 1.235, 23.533], [9.583, 10.206, 19.476], [10.05, 5.173, 17.482], [6.768, 1.232, 23.583], [9.578, 4.737, 23.53], [5.481, 8.06, 16.047], [1.838, 2.984, 21.771], [4.333, 8.233, 23.534], [8.781, 7.346, 17.087], [2.327, 1.585, 15.646], [4.635, 6.316, 19.474], [0.372, 9.982, 23.16], [0.417, 1.255, 19.631], [4.13, 2.981, 19.4], [4.328, 1.24, 23.529], [8.367, 4.593, 19.908], [8.205, 1.234, 22.06], [3.031, 1.235, 19.847], [4.369, 6.483, 21.574], [8.791, 8.212, 19.832], [9.584, 8.236, 23.534], [8.325, 1.292, 19.985], [0.458, 4.948, 19.86], [4.325, 4.737, 23.534], [6.767, 4.733, 23.584], [4.363, 2.991, 21.574], [9.521, 6.308, 19.281], [5.622, 6.484, 23.16], [7.032, 8.55, 17.311], [2.957, 4.735, 22.058], [10.134, 3.102, 19.55], [10.666, 8.486, 17.044], [7.125, 2.926, 19.168], [7.088, 2.984, 21.77], [0.375, 6.484, 23.155], [8.149, 2.25, 15.475], [3.81, 8.207, 19.87], [8.962, 9.783, 17.543], [4.649, -0.095, 14.743], [9.614, 2.983, 21.576], [1.634, 5.237, 18.146], [3.476, 3.306, 15.543], [8.205, 4.734, 22.06], [4.505, 10.111, 19.402], [9.617, 9.982, 21.576], [1.518, 4.735, 23.581], [5.375, 2.45, 14.71], [1.787, 1.079, 17.973], [1.518, 1.233, 23.587], [6.774, 8.236, 23.585], [7.091, 9.983, 21.768], [5.617, 2.984, 23.158], [2.86, 4.387, 13.986], [6.234, 9.462, 18.798], [7.093, 6.485, 21.773], [5.625, 9.982, 23.158], [1.841, 9.984, 21.772], [4.368, 9.981, 21.577], [0.854, 9.742, 18.475], [9.618, 6.486, 21.574], [1.955, 4.591, 16.23], [2.96, 8.235, 22.06], [2.954, 1.235, 22.06], [5.604, 1.579, 19.499], [3.092, 4.8, 19.837], [1.844, 6.486, 21.766], [9.288, 0.044, 14.244], [0.368, 2.983, 23.16], [3.43, -0.24, 17.696], [8.21, 8.234, 22.061], [1.525, 8.233, 23.583], [0.755, 7.136, 18.497], [5.109, 4.743, 15.795], [8.581, 0.55, 15.943], [8.747, 3.508, 12.701], [3.469, 9.174, 15.753], [9.304, 6.191, 15.614], [3.475, 6.264, 17.812], [4.768, 6.417, 16.446], [6.73, 3.507, 15.738], [5.64, 4.378, 19.528], [8.28, 8.981, 12.365], [8.855, 2.784, 18.06], [0.942, 0.777, 14.736], [1.26, 9.567, 15.724], [0.557, 6.946, 15.73], [8.023, 4.821, 15.763], [6.006, 6.728, 18.058], [6.364, 2.987, 17.341], [10.066, 3.347, 16.272], [1.102, 3.103, 18.119], [3.546, 2.779, 17.554], [3.316, 6.934, 15.289], [10.468, 1.157, 16.467], [1.966, 5.857, 14.565]]}, "notes_on_the_results": {"known_limit": "Where our DFT code holds a lanthanide's 4f shell in the core, it uses pslibrary's PAW files with an added f projector. That projector was set by agreement with VASP, so a repeat in VASP isn't wholly independent. "}, "run_times": ["melt and quench of 2 cells with the learned potential PET-MAD, 64 runs (167 atoms): 1,998 to 6,622 s each on 4 vCPUs (AMD EPYC, Intel Xeon).", "r²SCAN relaxation in our DFT code, 128 runs (167 atoms): 124 to 1,223 s each on 16 vCPUs (AMD EPYC, Intel Xeon).", "HSE06 single point in our DFT code, 4 runs (167 atoms): 518 to 1,206 s each on 16 vCPUs (AMD EPYC, Intel Xeon)."]}